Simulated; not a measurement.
{"formula": "Na3LiNp3Se8", "space_group": "R-3m", "property": "Bader charges", "method": {"name": "r²SCAN+rVV10, with Bader's analysis of the density", "program": "our DFT code", "known_error": "In our tests on over 100 crystals, our DFT code's and VASP's mean charges of an element differed by 0.01 e in the median, and by about 0.3 e at most, in perchlorates, where our DFT code's match a calculation with all the electrons."}, "notes": ["Sites are numbered by element in the order of the structure's list, and are given only where an element's atoms differ by 0.05 e or more.", "A Bader charge is not an oxidation state: in a salt it's usually smaller, and in an alloy it also counts how the atoms share the space.", "Our own script averages the atoms' charges, and gives any maximum of the density on a bond between two like atoms of a non-metal or metalloid to those atoms.", "The values leave out spin–orbit coupling.", "The remaining notes are on the crystal's structure and ground state.", "A partly filled 5f shell has several states in r²SCAN, and a calculation can end in one that is up to 0.1 eV per atom above the lowest, with another gap and another ranking of the magnetic orders.", "The ground state's moments on neptunium are the spins alone, without the orbital moments that spin–orbit coupling brings. The real moments on neptunium, and their order, may be quite different, or they may vanish.", "r²SCAN puts the filled 5f levels of neptunium too high and the empty ones too low, so the real gap may be much wider than r²SCAN's.", "r²SCAN+rVV10 can choose the wrong magnetic order, or give one to a crystal that really has none."], "structure": {"cell": {"a": 8.222, "c": 20.329}, "sites": [["Na", "9d", 0.5, 0, 0.5], ["Li", "3a", 0, 0, 0], ["Np", "9e", 0.5, 0, 0], ["Se", "6c", 0, 0, 0.2524], ["Se", "18h", 0.1628, 0.8372, 0.5917]], "relaxed_in": "r²SCAN+rVV10", "starting_structure": "a calculated one from the Alexandria database"}, "values": {"mean_charges_e": {"Na": 0.86, "Li": 0.91, "Np": 1.9, "Se": -1.15}, "charges_of_unlike_sites_e": {"Se1": -1.22, "Se2": -1.13}, "mean_basin_volumes_Å3": {"Na": 9.6, "Li": 4.1, "Np": 20.2, "Se": 37.8}}, "ground_state": {"method": "r²SCAN+rVV10", "program": "our DFT code", "energy_above_hull_meV_per_atom": 61, "magnetic_order": "antiferromagnetic"}, "run_times": {"this_property": ["Our DFT code, r²SCAN+rVV10 single point with Bader charges (30 atoms, 64 k-points, spin-polarised): 20 min on 16 vCPUs (Intel Xeon)."]}}